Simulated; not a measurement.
{"formula": "Sb2O2(Se2O5)(SeO3)2", "space_group": "Pc", "property": "spin–orbit splittings at the band edges", "method": {"name": "r²SCAN with spin–orbit coupling", "program": "dft", "known_error": "In our tests on 11 semiconductors with no atom heavier than tellurium, r²SCAN's split-off energies were typically 5% under the measured ones (in Carrier and Wei, arXiv:cond-mat/0403409), while its gaps are usually too narrow, and its spin splittings have had only one test against measurement (Sakano et al., arXiv:1205.3005)."}, "notes": ["The bands, and so the gap, were made self-consistent with spin–orbit coupling, with no atom moved.", "Coordinates of k are in the reciprocal axes of the conventional cell.", "The remaining notes are on the crystal's structure and ground state.", "The gap in r²SCAN is typically 20 to 30% too narrow, by our tests."], "values": {"r²SCAN_gap_without_the_coupling_eV": 2.8, "r²SCAN_gap_with_the_coupling_eV": 2.8, "valence_top_at": "zone-boundary point k = (0.5, 0.5, 0)", "conduction_bottom_at": "zone-boundary point k = (0.5, 0.5, 0)", "valence_spin_splitting_meV": 0, "valence_spin_splitting_coefficient_α_eV_Å": "under 0.05", "conduction_spin_splitting_meV": 0, "conduction_spin_splitting_coefficient_α_eV_Å": "under 0.05"}, "structure": {"cell": {"a": 11.117, "b": 6.852, "c": 7.29, "beta": 105.65}, "sites": [["Sb", "2a", 0, 0.0002, 0], ["Sb", "2a", 0.3522, 0.4981, 0.9351], ["Se", "2a", 0.0196, 0.4277, 0.7643], ["Se", "2a", 0.333, 0.0709, 0.1725], ["Se", "2a", 0.6673, 0.4346, 0.1372], ["Se", "2a", 0.688, 0.0177, 0.5036], ["O", "2a", 0.0012, 0.0938, 0.2495], ["O", "2a", 0.0347, 0.2784, 0.5817], ["O", "2a", 0.1709, 0.4452, 0.897], ["O", "2a", 0.1817, 0.0543, 0.0385], ["O", "2a", 0.319, 0.2222, 0.3541], ["O", "2a", 0.3479, 0.4064, 0.6833], ["O", "2a", 0.387, 0.2183, 0.0212], ["O", "2a", 0.5338, 0.4543, 0.4876], ["O", "2a", 0.5806, 0.0766, 0.3119], ["O", "2a", 0.6826, 0.2475, 0.9682], ["O", "2a", 0.7693, 0.4134, 0.5959], ["O", "2a", 0.8184, 0.0507, 0.4122], ["O", "2a", 0.9672, 0.2797, 0.9156]], "relaxed_in": "r²SCAN", "starting_structure": "a guess, made by putting other elements into another crystal's structure, and relaxing or resizing it with learned potentials"}, "ground_state": {"method": "r²SCAN", "program": "dft", "energy_above_hull_meV_per_atom": 0, "magnetic_order": "none"}, "notes_on_the_results": {"notes": ["Without the coupling, neither edge is a threefold level that lies clear of the other bands, so no split-off energy is given.", "Spins at the valence edge: the band's two branches lie within 1 meV of each other. Near the zone-boundary point k = (0.5, 0.5, 0) they have no splitting that is linear in k, or one with a coefficient under 0.05 eV Å. The fit gives about 0.011, which is too small to be resolved here.", "Spins at the conduction edge: the band's two branches lie within 1 meV of each other. Near the zone-boundary point k = (0.5, 0.5, 0) they have no splitting that is linear in k, or one with a coefficient under 0.05 eV Å. The fit gives about 0.008, which is too small to be resolved here."]}, "run_times": {"this_property": ["r²SCAN+SOC single point with band energies (38 atoms, 24 k-points, with a search for the band edges over many further k-points): 3.7 min on 16 vCPUs (AMD EPYC)."]}}